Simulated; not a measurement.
{"property": "core-level binding energies and their shifts (XPS)", "molecule": "N2", "molecule_name": "nitrogen", "structure_from": "One conformer of a single free molecule, which r²SCAN+rVV10 in our DFT code relaxed from the learned potential OrbMol's. Some such vapours are largely dimers, and some of these compounds may never have been made.", "series": ["Core levels of light diatomic gases, as free molecules, changing the molecule"], "definition": "A binding energy is the energy that takes one electron out of that atom's core shell, with the other electrons relaxed and the nuclei held, as in the main line of an X-ray photoelectron spectrum (XPS). It counts from the vacuum level. A shift is this line less the other, so that a positive one is a higher binding energy. Its initial-state part is the change in the depth of the shell's Kohn–Sham level without a hole, and its final-state part is the rest, which is negative where the hole is better screened. Satellites, multiplets and vibrations are left out.", "method": "Plane-wave PAW DFT in VASP 6.6.1, in r²SCAN, HSE06, RPBE and PBEsol, all on that one structure, with a cutoff of 450 eV, real-space projectors, Gaussian smearing of 0.05 eV and a cube 12 Å wide, with the Coulomb kernel cut off. The PAW file is N_GW. Each energy is the difference of two self-consistent total energies, with and without the hole (ΔSCF). The hole is spherical and has no spin, and the rest of the core is frozen. The runs have no spin. The electron leaves the molecule. With a hole the bands' fillings are held, with few or no empty bands, so VASP's warnings of too few bands and of their order are expected. The energy is minimised until a step gains under 3 meV, or for at most 40 steps (twice, if those still gain over 30), in PBEsol from the ground state's orbitals, and then in each other functional from the last one's. That aims at the state which grows out of the ground state, though where the hole pulls an empty level down, electrons can drift into it. Charges are Bader's, from critic2, and count the hole's own. They're only a rough guide to a shift, since a hole makes its atom's basin swell, and the border between two atoms of one element moves easily.", "scale": "The calculation gives only differences, so each functional is made to match one measured line of each element, which no shift depends on: N 1s at 405.52 eV in NH3 gas (as given by Jana and Herbert, 2023).", "known_errors": "Our lab check was on free molecules. r²SCAN missed 90 measured shifts between two gases or two atoms of one by 0.14 eV on average, or 7% of their mean size (HSE06 by 0.16 eV, RPBE by 0.21 eV and PBEsol by 0.17 eV), and by 0.8 at most, and had the right sign in 86 of the 86 of 0.2 eV or more. That met our own marks. On the molecules by which we chose the PAW files, r²SCAN's shifts differed on average from those of all-electron PySCF, whose whole core relaxes, by 0.04 eV for N (1%; 8 molecules; 0.02 eV in the final-state part alone). A line also depends on its structure: bonds 0.02 Å shorter moved one molecule's Hf 4f by 0.22 eV.", "second_code": "PySCF repeated the shifts on the same structures, also with a spherical hole that has no spin, but always in the line's own shell, and with the whole core relaxed. Its r²SCAN has all electrons, scalar relativity (X2C), and Dyall's triple-zeta basis, with its core functions on the hole's atom. That missed 84 of our check's measured shifts by 0.14 eV on average, or 7%, where VASP's r²SCAN missed them by 0.13. Its CCSD(T) correlates the valence of a Hartree–Fock state, in which our own script holds the hole as a fixed potential. It has no relativity, and def2-TZVP, which is uncontracted on the hole's atom. That missed 59 of our check's measured shifts by 0.07 eV on average, or 3%, where VASP's r²SCAN missed them by 0.10.", "lines": [{"line": "N 1s", "atom": "N1", "which_is": "N bonded to N", "atoms_like_it_with_itself": 2, "bond_lengths_ang": {"N": [1.09]}, "binding_energy_eV": {"r²SCAN": 409.88, "HSE06": 409.95, "RPBE": 409.68, "PBEsol": 409.88}, "shifts": [{"from": "free NH3's N bonded to 3 H", "eV": {"r²SCAN": 4.36, "HSE06": 4.43, "RPBE": 4.16, "PBEsol": 4.36}, "initial-state_part_in_r²SCAN_eV": 3.33, "final-state_part_in_r²SCAN_eV": 1.03}], "that_shift_in_PySCF": {"eV": {"r²SCAN": 4.34, "CCSD(T)": 4.38}}, "in_r²SCAN": {"bader_charge_without_and_with_the_hole_e": [0.0, -0.38]}}], "agreement_of_the_functionals": {"shifts_whose_sign_they_agree_on": 1, "shifts_whose_sign_they_disagree_on": 0, "their_mean_span": "0.27 eV, or 6% of the shifts' mean size"}, "structure": {"about": "In Å. The atoms with lines are numbered.", "atoms": ["N1 0.00 0.00 0.00", "N 1.09 -0.04 -0.03"]}, "run_times": ["a molecule's ground state and core hole in PySCF, in r²SCAN (2 atoms): 5 s on 16 vCPUs (Intel Xeon).", "a molecule's ground state and core hole in PySCF, in CCSD(T) (2 atoms): 8 s on 16 vCPUs (AMD EPYC)."]}